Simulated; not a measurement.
{"formula": "NbVS5", "space_group": "P2_1/m", "property": "band gap", "method": {"name": "HSE06, without phonons or spin–orbit coupling", "program": "dft", "known_error": "In our tests HSE06 left no gap in two magnets that are measured to have one of about 1 eV or more."}, "notes": ["The calculation keeps the crystal's symmetry, so it could miss a gap that needs orbitals or charges to order, or atoms to pair.", "The remaining notes are on the crystal's structure and ground state.", "Without a U, r²SCAN+rVV10 can turn an insulating sulfide or selenide with moments into a metal, as r²SCAN did GaV₄S₈ in our tests, though most such metals had no gap in HSE06 either.", "r²SCAN+rVV10 can give a metal moments that are too large, or that the real one lacks, and can choose the wrong order."], "caution": "Some of these results are doubtful; see the notes after them.", "values": {"band_gap_eV": 0.0}, "structure": {"cell": {"a": 8.802, "b": 3.348, "c": 9.905, "beta": 114.95}, "sites": [["Nb", "2e", 0.2225, 0.25, 0.1373], ["V", "2e", 0.9339, 0.25, 0.5942], ["S", "2e", 0.2632, 0.25, 0.4103], ["S", "2e", 0.5412, 0.25, 0.7545], ["S", "2e", 0.6584, 0.25, 0.9825], ["S", "2e", 0.8523, 0.25, 0.3427], ["S", "2e", 0.9891, 0.25, 0.8647]], "relaxed_in": "r²SCAN+rVV10", "starting_structure": "a guess, made by putting other elements into another crystal's structure, and relaxing or resizing it with learned potentials"}, "ground_state": {"method": "r²SCAN+rVV10", "program": "dft", "energy_above_hull_meV_per_atom": 0, "band_gap_eV": 0.0, "magnetic_order": "ferromagnetic", "kind_of_order_is_decided_in_this_method": false}, "notes_on_the_results": {"notes": ["Neither spin has a gap at the Fermi level in HSE06.", "HSE06's state is the lower of two that were found with the d or f orbitals filled differently, by 11 meV per atom.", "The remaining notes are on the crystal's structure and ground state.", "The magnetic order is undecided, since the lowest states are too close to rank with confidence."]}, "run_times": {"this_property": ["HSE06 single point with band energies (14 atoms, 70 k-points, bands at 10 k-points, spin-polarised): 12 min on 16 vCPUs (AMD EPYC).", "HSE06 single point with band energies (14 atoms, 70 k-points, bands at 10 k-points, spin-polarised): 20 min on 32 vCPUs (AMD EPYC).", "PBEsol+U single point, 4 runs (14 atoms, 15 k-points, spin-polarised): 9 to 20 s each on 4 vCPUs (AMD EPYC), summing to 52 s.", "PBEsol+U search for the lowest filling of the orbitals (14 atoms, 15 k-points, spin-polarised, light settings): 6.6 min on 4 vCPUs (AMD EPYC).", "PBEsol+U single point, 3 runs (14 atoms, 15 k-points, spin-polarised): 15 to 98 s each on 4 vCPUs (AMD EPYC), summing to 2.7 min.", "Together these used 15 vCPU-hours."]}}